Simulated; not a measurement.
{"formula": "CuIn2Ga8", "space_group": "P4/mmm", "property": "electric field gradients and quadrupole couplings", "method": {"name": "r²SCAN", "program": "dft", "known_error": "In our tests on 74 crystals, 83 quadrupole couplings of various elements lay typically 10% from the measured ones, and within 25% four times in five, though small ones can be far off."}, "notes": ["Spin–orbit coupling is left out, which can move the gradients at and beside In. In our tests it moved some heavy elements' by next to nothing, and Bi's in Bi₂Se₃ by over half."], "caution": "Some of these results are doubtful; see the notes after them.", "values": {"sites": null}, "structure": {"cell": {"a": 3.911, "c": 13.946}, "sites": [["Cu", "1a", 0, 0, 0], ["In", "2g", 0, 0, 0.3317], ["Ga", "2e", 0, 0.5, 0.5], ["Ga", "2h", 0.5, 0.5, 0.2486], ["Ga", "4i", 0, 0.5, 0.1096]], "relaxed_in": "r²SCAN", "starting_structure": "a calculated one from the Alexandria database"}, "ground_state": {"method": "r²SCAN", "program": "dft", "energy_above_hull_meV_per_atom": 90, "magnetic_order": "none"}, "notes_on_the_results": {"notes": ["The gradients are for atoms at rest. Vzz is the tensor's principal value of largest size, in 10²¹ V/m², and η its asymmetry. C_Q is the size of eQVzz/h, for ⁶³Cu, which has spin 3/2 and Q = −220 mb (Stone, IAEA, INDC(NDS)-0833, 2021). A site's number counts its element's sites in the structure's order. None is given as a value, since a gradient at Cu didn't settle.", "The gradient at Cu didn't settle, since its Vzz of about −0.15 changes by 0.08 on a coarser mesh of k-points.", "Vzz at other sites: In −0.53, Ga1 +4.58, Ga2 −1.07, Ga3 −3.53. Vzz at In is unsure, since it changes much with the k-points.", "At another element's site that isn't called unsure, a coarser mesh of k-points may change the gradient by up to a quarter, or by 0.04 × 10²¹ V/m² where it is small."]}, "run_times": {"this_property": ["r²SCAN single point with electric field gradients (11 atoms, 864 k-points): 10 s on 16 vCPUs (AMD EPYC).", "r²SCAN single point with electric field gradients (11 atoms, 400 k-points): 28 s on 4 vCPUs (AMD EPYC).", "Together these used 4.5 vCPU-minutes."]}}